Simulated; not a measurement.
{"property": "XPS core-level shifts at a defect", "host": "zircon, ZrSiO₄", "formula": "ZrSiO4", "space_group": "I4_1/amd", "defect": "a vacancy of Zr", "symbol": "v_Zr(-4)", "charge": -4, "series": ["Core-level shifts of the host's atoms around native defects in zircon, ZrSiO₄"], "method": "Every value is calculated by DFT, and not measured, in the plane-wave PAW program VASP 6.6.1. The cell has 180 sites, on a lattice from r²SCAN in our DFT code, with one mean-value k-point, a cutoff of 410 eV and the PAW files O, Si_GW and Zr_sv. The start is the lowest state of this charge in an earlier search of many sites, shapes and spins, in r²SCAN and HSE06. Its relaxation is in the meta-GGA r²SCAN, as a closed shell. That state's bonds, charges and core levels are used to choose at most three atoms, within 5.5 Å of the defect. On that structure, r²SCAN, the screened hybrid HSE06 and the GGA PBEsol give each one's binding energy as the difference of two total energies (ΔSCF), without and with a whole core hole. Its electron leaves the cell, the valence electrons relax, and the atoms and the other core electrons are held. The hole has no spin, and there is no spin–orbit coupling. Such an energy holds a constant of the PAW file, so only its shift is given, from a reference in the same supercell. Our own code aligns each cell with the perfect one by its far atoms' core levels, and takes out the potential of a charged defect's images, as Kumagai and Oba's point charges (Phys. Rev. B 89, 195205) in the crystal's calculated static permittivity. Bader charges are from critic2, with the smooth valence density summed in the whole density's basins, so they can differ from all-electron ones. The warm-ups start from neutral atoms' density, which in a charged cell draws a harmless warning from VASP's mixer (BRMIX).", "definitions": "A positive shift is to a higher binding energy. It's that between two peaks of one sample, with one Fermi level, in the limit of few defects. A defect that moves the Fermi level also moves all the peaks together, which isn't counted. A charged defect's own potential is counted, with no screening by free carriers or by a nearby defect of the other sign. The initial-state part is from the Kohn–Sham core level in the ground state, and the screening part is the rest, which is negative where the electrons screen the hole better than at the reference. The final state is the one that an SCF with a closed shell reached, and there are no satellites, widths or intensities. Few atoms lie beside a dilute defect, so a shift doesn't show that its peak could be seen. A small v is a vacancy.", "lab_check": "This method missed its lab check, whose mark was a mean miss of 25%. On 36 shifts of a host's atom with one or two known bonds changed, r²SCAN's mean miss was 0.63 eV, or 56% of the measured shifts' mean size (59% in HSE06 and 52% in PBEsol). Of the 34 that were measured at 0.3 eV or more, it gave 33 the right sign and 1 almost no shift, but it gave the smaller shift of Si–H in silicon the wrong sign. All are lines of O, C, Si, Ge or As, so no metal's line was checked, and none was measured at a lone defect in a bulk crystal. They are of the same bond at a surface, at an interface or in a film, where its strain, screening and charge differ. Our shift was too large in 13 of the 14 where our defect was charged (mostly O–H), and too small in 15 of the 22 where it was neutral. On 6 shifts between two forms of a guest, mostly in heavily doped or implanted samples, r²SCAN's mean miss was 2.55 eV (89%), with every sign right. Most of that miss is from two shifts in SiO₂ between forms of opposite charge, which it made about 2.5 times too large.", "known_error": "In our tests in r²SCAN, a cell about twice as large moved 35 shifts at 16 charged defects by a mean 0.02 eV (1.5% of their mean size) and at most 0.08, and 12 shifts at 6 neutral ones by a mean 0.04 eV (6%) and at most 0.15, at a deep defect in silicon. A cutoff of 600 eV with harder PAW files for the light elements moved 20 shifts by a mean 0.01 eV (0.7%). Like atoms' core levels in the perfect cells differ by up to 0.04 eV, and mostly by under 0.01, so a shift of under 0.1 eV means little. Searching 61 defects again, with three times the random moves, found a lower state at 7 of their 183 stable charges (4%).", "notes": ["In our tests on a few gas molecules, the frozen core of this PAW file for Si made Si 2p shifts about 10% larger than all-electron ΔSCF's in PySCF with bonds to F or Cl, and about 20% with bonds to O."], "lines": [{"line": "O 1s", "atom": "O4", "which": "the O whose bonds the defect changes most, or one of several such, which is on or near a site of its own, 2.2 Å from the nearest part of the defect", "neighbours_in_r²SCAN": "1 Si at 1.59 Å and 1 Zr at 2.06 Å", "Bader_charge_in_r²SCAN_e": -1.44, "against": "the line of O in the perfect crystal", "shift_eV": {"r²SCAN": -2.22, "HSE06": -2.28, "PBEsol": -2.16}, "agreement_between_methods": "The three methods agree on the sign. They span 0.12 eV, or 5% of their mean size.", "parts_in_r²SCAN_eV": {"initial_state": -2.25, "screening": 0.03}, "alignment_and_images_included_in_r²SCAN_eV": -1.15, "reference_sites_in_r²SCAN": [{"neighbours": "1 Si at 1.62 Å and 2 Zr at 2.13 to 2.28 Å", "Bader_charge_e": -1.48}]}, {"line": "Si 2p", "atom": "Si9", "which": "of the Si at and around the defect, the one with the largest initial-state shift, which is on or near a site of its own, 3.0 Å from the nearest part of the defect", "neighbours_in_r²SCAN": "4 O at 1.58 to 1.66 Å", "Bader_charge_in_r²SCAN_e": 3.19, "against": "the line of Si in the perfect crystal", "shift_eV": {"r²SCAN": -1.5, "HSE06": -1.55, "PBEsol": -1.45}, "agreement_between_methods": "The three methods agree on the sign. They span 0.10 eV, or 7% of their mean size.", "parts_in_r²SCAN_eV": {"initial_state": -1.5, "screening": 0.0}, "alignment_and_images_included_in_r²SCAN_eV": -1.13, "reference_sites_in_r²SCAN": [{"neighbours": "4 O at 1.62 Å", "Bader_charge_e": 3.19}]}, {"line": "Zr 3d", "atom": "Zr13", "which": "of the Zr at and around the defect, the one with the largest initial-state shift, which is on or near a site of its own, 3.5 Å from the nearest part of the defect", "neighbours_in_r²SCAN": "8 O at 1.97 to 2.45 Å", "Bader_charge_in_r²SCAN_e": 2.72, "against": "the line of Zr in the perfect crystal", "shift_eV": {"r²SCAN": -1.41, "HSE06": -1.44, "PBEsol": -1.36}, "agreement_between_methods": "The three methods agree on the sign. They span 0.08 eV, or 6% of their mean size.", "parts_in_r²SCAN_eV": {"initial_state": -1.48, "screening": 0.07}, "alignment_and_images_included_in_r²SCAN_eV": -1.11, "reference_sites_in_r²SCAN": [{"neighbours": "8 O at 2.13 to 2.28 Å", "Bader_charge_e": 2.75}]}], "structure_in_r²SCAN": {"shape": "An 8-fold site of Zr is empty.", "largest_force_eV_per_Å": 0.03, "nearest_and_most_shifted_atoms": {"columns": "atom, x, y and z (Å from the defect's middle), Bader charge (e), and initial-state shift (eV; O 1s, Si 2p and Zr 3d) from its own site in the perfect crystal, or for one of the defect's own atoms from its reference", "rows": ["O1 2.200 -0.005 -0.387 -1.44 -2.25", "O2 -2.200 0.004 -0.387 -1.44 -2.25", "O3 0.005 2.201 0.388 -1.44 -2.25", "O4 -0.005 -2.201 0.388 -1.44 -2.25", "O5 -1.345 -0.005 2.158 -1.45 -2.00", "O6 1.345 0.005 2.159 -1.45 -2.00", "O7 0.004 -1.345 -2.159 -1.45 -2.00", "O8 -0.004 1.345 -2.159 -1.45 -2.00", "Si9 0.000 0.000 2.990 +3.19 -1.50", "Si10 0.000 0.000 -2.991 +3.19 -1.50", "Zr11 -0.002 3.175 -1.425 +2.72 -1.48", "Zr12 3.175 0.002 1.425 +2.72 -1.47", "Zr13 0.002 -3.175 -1.424 +2.72 -1.48", "Zr14 -3.175 -0.002 1.425 +2.72 -1.48", "Si15 3.333 -0.002 -1.497 +3.17 -1.39", "Si16 -3.334 0.002 -1.498 +3.17 -1.39"]}, "primitive_cell_Å": ["3.3114 3.3114 2.9940", "-3.3114 -3.3114 2.9940", "3.3114 -3.3114 -2.9940"], "supercell_matrix": [[-3, -2, -2], [2, 0, -1], [0, -1, 2]], "nearest_image_Å": 13.8}, "run_times": ["r²SCAN relaxation in VASP, with core levels and a triplet's single point (179 atoms): 1,552 s on 16 vCPUs (AMD EPYC).", "r²SCAN relaxation of the perfect cell in VASP, with core levels (180 atoms): 726 s on 16 vCPUs (AMD EPYC).", "r²SCAN single point in VASP, and its Bader charges in critic2, 2 runs (179 to 180 atoms): 305 to 317 s each on 16 vCPUs (AMD EPYC, Intel Xeon).", "r²SCAN single points without a core hole and with each, in VASP, from a semilocal warm-up, 4 runs (179 to 180 atoms): 454 to 1,709 s each on 16 vCPUs (AMD EPYC).", "HSE06 single point without a core hole, in VASP, from a semilocal warm-up, 2 runs (179 to 180 atoms): 1,585 to 2,493 s each on 16 vCPUs (AMD EPYC).", "HSE06 single point with a core hole, in VASP, from a semilocal warm-up, 6 runs (179 to 180 atoms): 1,424 to 2,186 s each on 16 vCPUs (AMD EPYC, Intel Xeon).", "PBEsol single points without a core hole and with each, in VASP, from a semilocal warm-up, 4 runs (179 to 180 atoms): 409 to 706 s each on 16 vCPUs (AMD EPYC).", "PBEsol single point without a core hole, in VASP, from a semilocal warm-up (180 atoms): 254 s on 16 vCPUs (AMD EPYC)."]}